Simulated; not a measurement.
{"reaction": "TaCl4(NSi2H6) → TaCl4 + NSi2H6", "what": "Loss of NSi2H6 from tetrachloro(disilylamido)tantalum as a radical, in the gas", "ligands": {"NSi2H6": "disilylamido"}, "about": "Each species is calculated as one uncharged molecule in vacuum, in its lowest form found, whatever its form in a real solid, liquid or vapour. Molecules are chosen to fill series, and some have never been made.", "series": ["Loss of X from TaCl4X as a radical, in the gas"], "method": {"program": "The DFT code, in Gaussian basis sets, with all electrons and scalar relativity (X2C).", "structures": "Shapes, conformers and spins were searched with the learned potential OrbMol-v2. The lowest few of each spin were then relaxed in PBE0-D3(BJ), which also gave the harmonic vibrations. That used x2c-TZVPPall on C and H, and the energies' basis on other atoms.", "energies": "Single points on those structures, each with a search for lower electronic states, in x2c-TZVPPall (quadruple zeta from K on) with added diffuse functions, and with no counterpoise correction. Open shells are unrestricted, and so is a singlet where that lowers it. Each species has the spin that is lowest in ωB97M-V, which is the main method. ωB97M(2) is a double hybrid. Its second-order term can fail badly for a partly filled d shell, above all in the first row.", "CCSD(T)": "On restricted Hartree–Fock orbitals, in x2c-TZVPPall, plus MP2's change on going to x2c-QZVPPall with added diffuse functions. Hf to Hg instead have cc-pwCVTZ-PP and cc-pwCVQZ-PP, with core potentials. The valence is correlated, with any shells just under it, and the rest is frozen. It isn't extrapolated to a complete basis.", "thermal_terms": "An ideal gas at 1 bar, of rigid rotors with PBE0-D3(BJ)'s unscaled harmonic vibrations. The entropy of modes under about 100 cm⁻¹ is damped by Grimme's formula. Only one conformer counts, so entropies and free energies of floppy molecules are rough. All the methods share these terms, and the spin–orbit shift.", "charges_and_bond_orders": "Intrinsic charges and spin populations come from the DFT code's own form of intrinsic atomic orbitals, and bond orders are Wiberg–Mayer indices in similar orbitals.", "spin_orbit_coupling": "Its shift is that of self-consistent two-component PBE0, in a triple-zeta basis with spin–orbit core potentials on heavy atoms. A light degenerate radical has its first-order lowering instead, and a free F, Cl or Br atom has its hydride's shift plus that lowering (an atom's from the DFT code's built-in PBE atom)."}, "check_against_measurements": "This reaction counts as unchecked, as the check had too few cases like it. On 30 measured transition metals' bond enthalpies (nearly all to F, Cl or methyl, and none of them to Zr or Hf), ωB97M-V is off by a mean of 18 kJ/mol (4.8%), and passes the marks that were set beforehand.", "check_of_the_search": "Of 139 random reactions that were searched again, with 2.5 times the effort and other random starts, 0 of 263 species and 2 of 32 saddles came out over 4 kJ/mol lower. The largest fall in a barrier was 41 kJ/mol (13%). The reaction enthalpies moved by a mean of 0.1 kJ/mol (0.04%). That leaves out 1 whose repeat hadn't ended.", "products_less_reactants": {"enthalpy_at_298_K_kJ_per_mol": {"ωB97M-V": 364.2, "PBE0-D3(BJ)": 363.7, "r²SCAN-D4": 356.3, "ωB97M(2)": 386.4, "CCSD(T)": 384.3}, "agreement": "The 5 values agree on its sign. They span 30 kJ/mol, or 8% of ωB97M-V's.", "its_parts_kJ_per_mol": {"ωB97M-V electronic energy": 376.6, "spin–orbit shift": -2.7, "PBE0-D3(BJ) zero-point energy": -12.5, "heating to 298 K": 2.7}, "PBE0-D3(BJ)_entropy_at_298_K_J_per_mol_K": 211, "ωB97M-V_Gibbs_energy_at_1_bar_kJ_per_mol": {"298 K": 301, "500 K": 260, "700 K": 220}, "D3(BJ)_dispersion's_part_of_PBE0's_value_kJ_per_mol": 27.4}, "the_broken_bond_in_PBE0-D3(BJ)": {"ligand": "NSi2H6", "distances_Å": {"Ta–N": 1.91}, "bond_order": 1.2, "relaxed_force_constant_N_per_m": 374, "ligand's_intrinsic_charge_e": -0.13, "ligand's_Bader_charge_e": -0.37, "electronic_energy_to_part_the_unrelaxed_fragments_kJ_per_mol": 486, "their_relaxation_afterwards_kJ_per_mol": {"the rest": -96, "the ligand": -14}}, "ceilings_on_the_rate": {"method": "A rough ceiling, as no path was searched: the equilibrium constant, times the rate at which the two products would rejoin if every collision of hard spheres 5 Å across did so, and at most kT/h. A barrier to rejoining, a change of spin or the need to line up makes the real rate lower, perhaps by powers of ten. It's the forward rate alone, in the high-pressure limit, so a small molecule at a reactor's pressure can be far slower, and a surface far faster. The rates aren't checked against measurements, and an error of 10 kJ/mol changes one 8-fold at 300 °C. The methods share their entropies, whose error can be tenfold too, and isn't in the spread.", "200 °C": {"log10_of_the_rate_per_s": {"ωB97M-V": -19.6, "PBE0-D3(BJ)": -19.6, "r²SCAN-D4": -18.7, "ωB97M(2)": -22.1, "CCSD(T)": -21.8}, "spread_across_methods_in_powers_of_ten": 3.3, "in_ωB97M-V": {"set_by": "the products' parting", "ΔH_kJ_per_mol": 362, "log10_of_the_prefactor_of_exp(−ΔH/RT)_per_s": 20.4}}, "300 °C": {"log10_of_the_rate_per_s": {"ωB97M-V": -12.7, "PBE0-D3(BJ)": -12.7, "r²SCAN-D4": -12.0, "ωB97M(2)": -14.7, "CCSD(T)": -14.5}, "spread_across_methods_in_powers_of_ten": 2.7, "in_ωB97M-V": {"set_by": "the products' parting", "ΔH_kJ_per_mol": 361, "log10_of_the_prefactor_of_exp(−ΔH/RT)_per_s": 20.2}}, "400 °C": {"log10_of_the_rate_per_s": {"ωB97M-V": -7.9, "PBE0-D3(BJ)": -7.8, "r²SCAN-D4": -7.3, "ωB97M(2)": -9.6, "CCSD(T)": -9.4}, "spread_across_methods_in_powers_of_ten": 2.3, "in_ωB97M-V": {"set_by": "the products' parting", "ΔH_kJ_per_mol": 360, "log10_of_the_prefactor_of_exp(−ΔH/RT)_per_s": 20.0}}}, "species": [{"species": "TaCl4(NSi2H6)", "name": "tetrachloro(disilylamido)tantalum", "formula": "H6Cl4NSi2Ta", "spin": "singlet", "starts_relaxed": {"by the learned potential": 24, "by DFT, until clearly higher": 2}, "in_PBE0-D3(BJ)": {"bonds_to_the_centre": [{"ligand": "Cl", "count": 2, "distances_Å": {"Ta–Cl": 2.292}, "bond_order": 0.99, "relaxed_force_constant_N_per_m": 231, "ligand's_intrinsic_charge_e": -0.29}, {"ligand": "Cl", "count": 2, "distances_Å": {"Ta–Cl": 2.336}, "bond_order": 0.88, "relaxed_force_constant_N_per_m": 201, "ligand's_intrinsic_charge_e": -0.34}, {"ligand": "NSi2H6", "count": 1, "distances_Å": {"Ta–N": 1.91}, "bond_order": 1.2, "relaxed_force_constant_N_per_m": 374, "ligand's_intrinsic_charge_e": -0.13}], "angles_degrees": {"Cl–Ta–Cl": [88, 89, 132, 174], "Cl–Ta–N": [93, 114]}, "centre's_charge_e": {"intrinsic": 1.38, "Bader": 2.64}, "dipole_moment_D": 2.82, "highest_filled_level_eV": -8.67, "orbital_gap_eV": 5.42, "zero_point_energy_kJ_per_mol": 163.8, "entropy_at_298_K_J_per_mol_K": 497, "strongest_harmonic_infrared_bands_[cm⁻¹,km/mol]": [[354, 142], [865, 414], [911, 663], [943, 358], [2228, 151]], "atoms_Å": "Ta 0.000 0.000 0.000; Cl -2.252 -0.387 0.170; Cl -0.338 0.801 -2.168; Cl 0.208 -0.608 2.245; Cl 1.256 1.869 0.426; Si 2.133 -1.408 -1.975; N 1.012 -1.503 -0.605; Si 0.899 -3.097 0.162; H 1.415 -1.761 -3.219; H 2.714 -0.052 -2.047; H 3.201 -2.402 -1.697; H 1.174 -4.086 -0.911; H -0.464 -3.296 0.694; H 1.921 -3.200 1.227"}}, {"species": "TaCl4", "name": "tantalum tetrachloride", "formula": "Cl4Ta", "spin": "doublet", "⟨S²⟩_in_ωB97M-V": 0.752, "starts_relaxed": {"by the learned potential": 16, "by DFT, until clearly higher": 5}, "in_PBE0-D3(BJ)": {"bonds_to_the_centre": [{"ligand": "Cl", "count": 4, "distances_Å": {"Ta–Cl": 2.266}, "bond_order": 1.06, "relaxed_force_constant_N_per_m": 278, "ligand's_intrinsic_charge_e": -0.29}], "angles_degrees": {"Cl–Ta–Cl": [103, 124]}, "centre's_charge_e": {"intrinsic": 1.15, "Bader": 2.23}, "centre's_intrinsic_spin_population": 0.91, "dipole_moment_D": 0.0, "highest_filled_level_eV": -5.84, "orbital_gap_eV": 2.72, "zero_point_energy_kJ_per_mol": 12.6, "entropy_at_298_K_J_per_mol_K": 382, "strongest_harmonic_infrared_bands_[cm⁻¹,km/mol]": [[107, 7], [392, 58], [406, 204]], "atoms_Å": "Ta 0.000 0.000 0.000; Cl 0.661 -1.938 -0.971; Cl 1.082 1.975 -0.246; Cl 0.254 -0.437 2.209; Cl -1.998 0.399 -0.992"}}, {"species": "NSi2H6", "name": "disilylaminyl radical", "formula": "H6NSi2", "smiles": "[SiH3][N][SiH3]", "spin": "doublet", "⟨S²⟩_in_ωB97M-V": 0.754}], "run_times": ["search over shapes, conformers and spins, with the learned potential OrbMol-v2, 3 runs (5 to 14 atoms): 14 to 55 s each on 4 vCPUs (AMD EPYC).", "PBE0-D3(BJ) relaxations and vibrations, in the DFT code (14 atoms): 596 s on 8 vCPUs (AMD EPYC).", "single points in four functionals, with PBE0's charges and bond orders, in the DFT code (14 atoms): 115 s on 8 vCPUs (AMD EPYC).", "PBE0-D3(BJ) relaxations and vibrations, in the DFT code, 2 runs (5 to 9 atoms): 34 to 1,761 s each on 4 vCPUs (AMD EPYC).", "single points in four functionals, with PBE0's charges and bond orders, in the DFT code, 2 runs (5 to 9 atoms): 33 to 140 s each on 4 vCPUs (AMD EPYC).", "PBE0 single points without and with spin–orbit coupling, in the DFT code (14 atoms): 28 s on 8 vCPUs (AMD EPYC).", "CCSD(T) in a triple-zeta basis, and MP2 in a quadruple-zeta one, in the DFT code (14 atoms): 278 s on 32 vCPUs (AMD EPYC).", "PBE0 single points without and with spin–orbit coupling, in the DFT code, 2 runs (5 to 9 atoms): 47 to 111 s each on 4 vCPUs (AMD EPYC).", "CCSD(T) in a triple-zeta basis, and MP2 in a quadruple-zeta one, in the DFT code (5 atoms): 214 s on 16 vCPUs (AMD EPYC).", "CCSD(T) in a triple-zeta basis, and MP2 in a quadruple-zeta one, in the DFT code (9 atoms): 49 s on 8 vCPUs (AMD EPYC).", "PBE0-D3(BJ) single points of the two unrelaxed fragments, in the DFT code (5 atoms): 18 s on 8 vCPUs (AMD EPYC)."]}